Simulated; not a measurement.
{"formula": "CuMg30NiO32", "space_group": "P4/mmm", "property": "relaxed structure and formation energy", "method": {"name": "r²SCAN+U (U = 3 eV on Cu and 2.4 eV on Ni)", "program": "dft", "known_error": "On oxides, oxysalts and halides of mono- and divalent Cu in our tests, each left out of the fit of its elements' energies, it missed measured formation enthalpies by 0.02 eV per atom on average. Its competing phases and elements may have used any of our builds. Put on one zero, their energies agreed within 0.13 meV per atom in nine of ten, but about one magnetic run in fifty ended in another state."}, "notes": ["A learned potential took the relaxation's first steps, and DFT finished it. No distortion of lower symmetry was looked for, except any that an order of spins or orbitals brings, so the crystal may be unstable against one.", "The hull is built from a list of measured and predicted phases of these elements, in the same method. Most of those were relaxed by a learned potential and then loosely by DFT, which in a few left the potential's cell as it was.", "The energies of the metals with a U, and of O₂, F₂ and Cl₂, each have a shift that is fitted to measured formation enthalpies.", "A label such as Mg1 counts that element's sites, in the structure's order.", "The formation energy is relative to Cu's fitted energy, hcp Mg, Ni's fitted energy and O₂'s fitted energy.", "In our tests on ten oxides and oxychlorides of divalent Cu, the gap in r²SCAN with a U missed measured ones by 0.4 eV on average, and was from 1.0 too narrow to 0.4 too wide.", "r²SCAN+U can choose the wrong magnetic order, or give one to a crystal that really has none.", "Where Cu is beyond divalent, the gap and the moments can be false: r²SCAN with a U gave both to LaCuO₃, whose films are paramagnetic metals (Wang et al., arXiv:2504.07369, 2025)."], "caution": "Some of these results are doubtful; see the notes after them.", "structure": {"cell": {"a": 8.425, "c": 8.376}, "sites": [["Cu", "1a", 0, 0, 0], ["Mg", "1b", 0, 0, 0.5], ["Mg", "1d", 0.5, 0.5, 0.5], ["Mg", "2e", 0, 0.5, 0.5], ["Mg", "2f", 0, 0.5, 0], ["Mg", "4j", 0.2501, 0.2501, 0], ["Mg", "4k", 0.2499, 0.2499, 0.5], ["Mg", "8s", 0.2509, 0, 0.2481], ["Mg", "8t", 0.2506, 0.5, 0.2493], ["Ni", "1c", 0.5, 0.5, 0], ["O", "2g", 0, 0, 0.2428], ["O", "2h", 0.5, 0.5, 0.2517], ["O", "4i", 0, 0.5, 0.2511], ["O", "4l", 0.257, 0, 0], ["O", "4m", 0.2479, 0, 0.5], ["O", "4n", 0.2495, 0.5, 0], ["O", "4o", 0.2499, 0.5, 0.5], ["O", "8r", 0.2498, 0.2498, 0.2498]], "relaxed_in": "r²SCAN+U (U = 3 eV on Cu and 2.4 eV on Ni)", "before_relaxation": {"source": "a calculated one from the Materials Project", "space_group": "P4/mmm", "cell": {"a": 8.509, "c": 8.51}, "sites": [["Cu", "1a", 0, 0, 0], ["Mg", "1b", 0, 0, 0.5], ["Mg", "1d", 0.5, 0.5, 0.5], ["Mg", "2e", 0, 0.5, 0.5], ["Mg", "2f", 0, 0.5, 0], ["Mg", "4j", 0.2498, 0.2498, 0], ["Mg", "4k", 0.25, 0.25, 0.5], ["Mg", "8s", 0.2495, 0, 0.2495], ["Mg", "8t", 0.2503, 0.5, 0.2496], ["Ni", "1c", 0.5, 0.5, 0], ["O", "2g", 0, 0, 0.2533], ["O", "2h", 0.5, 0.5, 0.2513], ["O", "4i", 0, 0.5, 0.2499], ["O", "4l", 0.2534, 0, 0], ["O", "4m", 0.25, 0, 0.5], ["O", "4n", 0.2488, 0.5, 0], ["O", "4o", 0.2501, 0.5, 0.5], ["O", "8r", 0.25, 0.25, 0.2498]]}}, "values": {"formation_energy_eV_per_atom": -2.915, "energy_above_hull_meV_per_atom": 7, "band_gap_eV": 1.7, "density_g_per_cm3": 3.81, "volume_Å3_per_atom": 9.29, "magnetic_order": "ferrimagnetic", "kind_of_order_is_decided_in_this_method": false, "net_moment_μB_per_formula_unit": 1.0, "dimensions_of_bonding": 3, "is_polar": false, "nearest_neighbours_Å": {"Cu–O": 2.03, "Mg–O": 2.05, "Ni–O": 2.11}, "neighbours": {"Cu": "6 O (2 at 2.03 and 4 at 2.16 Å) [CuO₆ octahedron]", "Mg1, Mg2, Mg3, Mg5, Mg6, Mg7 and Mg8": "6 O at 2.08 to 2.15 Å [MgO₆ octahedron]", "Mg4": "6 O (2 at 2.05 and 4 at 2.10 Å) [MgO₆ octahedron]", "Ni": "6 O at 2.11 Å [NiO₆ octahedron]", "O1": "1 Cu at 2.03 Å and 5 Mg (4 at 2.11 and 1 at 2.15 Å)", "O2 and O6": "5 Mg at 2.08 to 2.11 Å and 1 Ni at 2.11 Å", "O3, O5, O7 and O8": "6 Mg at 2.08 to 2.12 Å", "O4": "5 Mg (1 at 2.05, 2 at 2.08 and 2 at 2.11 Å) and 1 Cu at 2.16 Å"}, "shortest_distances_of_other_pairs_Å": {"Mg–Mg": 2.95, "Mg–Ni": 2.96, "Cu–Mg": 2.96}, "lowest_mixture_of_other_formulas": [{"formula": "MgO", "space_group": "Fm-3m", "share_of_atoms": 0.844, "formation_energy_eV_per_atom": -3.047, "structure_is_from": "the Materials Project"}, {"formula": "Mg3NiO4", "space_group": "Pm-3m", "share_of_atoms": 0.125, "formation_energy_eV_per_atom": -2.607, "structure_is_from": "the Materials Project"}, {"formula": "CuO", "space_group": "C2/c", "share_of_atoms": 0.031, "formation_energy_eV_per_atom": -0.813, "structure_is_from": "the Materials Project"}], "energy_above_that_mixture_meV_per_atom": 7}, "notes_on_the_results": {"notes": ["The lowest orders that were compared lie within 1 meV per magnetic atom of each other, so in this method the crystal would order only below about 10 K, if at all, unless other pairs of spins couple more strongly.", "Through its 6 O, Cu shares edges with 12 Mg, and corners with 6 Mg. Through its 6 O, each Mg shares edges with 0 to 1 Cu, 10 to 12 Mg and 0 to 1 Ni, and corners with 0 to 2 Cu, 2 to 6 Mg (Mg–O–Mg 177 to 180°) and 0 to 2 Ni. Through its 6 O, Ni shares edges with 12 Mg, and corners with 6 Mg.", "The magnetic order is undecided, since the lowest states are too close to rank with confidence.", "Occupations of the d shells' natural orbitals, out of 1 for each spin, with U = 3 eV on Cu and 2.4 eV on Ni: Cu, majority 1.00 × 4, 0.99 and minority 1.00 × 4, 0.31; Ni, majority 1.00 × 5 and minority 1.00 × 3, 0.15 × 2.", "The electrons with a U may settle in several states, and this is the lowest that a search found in this cell.", "Whether the band gap is direct is left open, since the calculated cell is nearly 32 copies of a smaller one, whose bands it folds together."]}, "run_times": {"relaxation_and_ground_state": ["The learned potential PET-OMat, first guess at the structure, which DFT may not use (64 atoms): 11 s on 4 vCPUs (AMD EPYC).", "r²SCAN+U single point, 15 runs (spin-polarised): from 17 s (64 atoms, 3×3×3 k-mesh, light settings) to 3.5 min (128 atoms, 75 k-points) on 16 vCPUs, summing to 12 min.", "r²SCAN+U single point (64 atoms, 3×3×3 k-mesh, light settings): 44 s on 4 vCPUs (Intel Xeon).", "r²SCAN+U search for the lowest filling of the orbitals (64 atoms, 4 k-points, spin-polarised, light settings): 3.1 min on 16 vCPUs (Intel Xeon).", "r²SCAN+U search for the lowest filling of the orbitals (64 atoms, 4 k-points, spin-polarised, light settings): 44 s on 4 vCPUs (AMD EPYC).", "r²SCAN+U relaxation (64 atoms, 3×3×3 k-mesh, spin-polarised, 6 steps): 53 s on 16 vCPUs (Intel Xeon).", "r²SCAN+U single point with band energies, 2 runs (64 atoms, 150 k-points, spin-polarised): 1.8 min (bands at 37 k-points) and 1.9 min (bands at 52 k-points) on 16 vCPUs (Intel Xeon).", "Together these used 5.3 vCPU-hours."]}}